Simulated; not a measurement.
{"formula": "Y2Hf2O5Se2", "space_group": "I4/mmm", "property": "self-trapping of a carrier as a small polaron", "of": {"carrier": "hole"}, "method": {"name": "r²SCAN supercell at one k-point, searched from several distortions in PBEsol, with the carrier's self-interaction avoided by taking its energy from an orbital of the distorted, neutral cell and its forces from a run with a twentieth of it, and corrected for the cell's size", "program": "VASP 6.6.1, with our DFT code for the permittivities, and pydefect 0.10.1 for the correction", "known_error": "In 34 cases in oxides and halides, of which only three were free holes, it agreed with measurement on whether a carrier traps itself."}, "notes": ["A starting distortion around a single atom was calculated for Se and O, and for no other element.", "Only a few of the crystal's bonds and sites were distorted, so a trap elsewhere isn't ruled out.", "The values leave out spin–orbit coupling.", "The remaining notes are on the crystal's structure and ground state.", "The gap in r²SCAN is typically 20 to 30% too narrow, by our tests.", "With spin–orbit coupling a gap in r²SCAN is usually too narrow, so it needn't be nearer the real one than the gap without."], "caution": "Some of these results are doubtful; see the notes after them.", "structure": {"cell": {"a": 3.944, "c": 24.362}, "sites": [["Y", "4e", 0, 0, 0.3343], ["Hf", "4e", 0, 0, 0.0796], ["O", "2a", 0, 0, 0], ["O", "8g", 0, 0.5, 0.1031], ["Se", "4e", 0, 0, 0.2065]], "relaxed_in": "r²SCAN", "starting_structure": "a calculated one, made by putting other elements into a structure from the Materials Project or the Crystallography Open Database and relaxing it with the learned potential PET-OMat"}, "values": {"trapping_energy_eV": 0.0}, "ground_state": {"method": "r²SCAN", "program": "our DFT code", "energy_above_hull_meV_per_atom": 35, "magnetic_order": "none"}, "notes_on_the_results": {"notes": ["The supercell has 99 atoms, and its images lie 11.8 Å apart. In that cell, at one mean-value k-point, away from Γ, VASP relaxed five starting distortions with PBEsol, in which none bound the hole, and then the likeliest of them with r²SCAN. In r²SCAN, at that k-point, the undistorted cell's highest filled orbital is 78% on Se and 19% on Y, counting only what lies within spheres about the atoms.", "No self-trapped hole was found. Held on a pair of Se that were 3.52 Å apart, it costs 0.07 eV more than a free hole at the valence-band top, and is on the verge of spreading out. So the trapping energy is given as 0, though that cost is within this method's error. A large polaron, wider than the cell, isn't ruled out."]}, "run_times": {"this_property": ["Our DFT code, r²SCAN DFPT Γ-point phonons, permittivity and Born charges with their ground state (11 atoms, 100 k-points, further k-points of its own for the field's response): 35 s on 16 vCPUs (AMD EPYC).", "pydefect, finite-size charge corrections, 2 runs: 3 to 4 s each on 4 vCPUs (AMD EPYC)."]}}